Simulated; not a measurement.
{"formula": "Sr2OI2", "space_group": "Ibam", "property": "electric field gradients and quadrupole couplings", "method": {"name": "r²SCAN+rVV10", "program": "dft", "known_error": "In our tests on 74 crystals, 83 quadrupole couplings of various elements lay typically 10% from the measured ones, and within 25% four times in five, though small ones can be far off."}, "notes": ["The gradients are for atoms at rest. Vzz is the tensor's principal value of largest size. A coupling is the size of eQVzz/h, for the isotope's tabulated quadrupole moment Q (Stone, IAEA, INDC(NDS)-0833, 2021).", "Spin–orbit coupling is left out, which can move the gradients at and beside I. In our tests it moved some heavy elements' by next to nothing, and Bi's in Bi₂Se₃ by over half.", "The remaining notes are on the crystal's structure and ground state.", "The gap in r²SCAN+rVV10 is typically 20 to 30% too narrow, by our tests.", "With spin–orbit coupling a gap in r²SCAN+rVV10 is usually too narrow, so it needn't be nearer the real one than the gap without."], "caution": "Some of these results are doubtful; see the notes after them.", "structure": {"cell": {"a": 7.379, "b": 13.063, "c": 6.485}, "sites": [["Sr", "8j", 0.1719, 0.0902, 0], ["O", "4a", 0, 0, 0.25], ["I", "8j", 0.1513, 0.3493, 0]], "relaxed_in": "r²SCAN+rVV10", "starting_structure": "a measured one from the Crystallography Open Database"}, "values": {"sites": {"Sr": {"Vzz_1e21_V_per_m2": 10.6, "asymmetry": 0.21, "isotope": "87Sr", "quadrupole_coupling_size_MHz": 77.8, "highest_NQR_line_MHz": 12.9}, "O": {"Vzz_1e21_V_per_m2": -0.97, "asymmetry": 0.85, "isotope": "17O", "quadrupole_coupling_size_MHz": 0.602, "highest_NQR_line_MHz": 0.163}, "I": {"Vzz_1e21_V_per_m2": 7.55, "asymmetry": 0.46, "Vzz_axis": "towards a neighbouring Sr", "isotope": "127I", "quadrupole_coupling_size_MHz": 126, "highest_NQR_line_MHz": 36.3}}}, "ground_state": {"method": "r²SCAN+rVV10", "program": "dft", "energy_above_hull_meV_per_atom": 0, "magnetic_order": "none"}, "notes_on_the_results": {"notes": ["By Löwdin's projections, I's p orbital along the axis of Vzz holds 1.76 electrons, and the two across it 1.79 each on average. These counts move charge from anions to cations, so they compare only between sites with like neighbours, and to about 0.03 electron. In our tests an imbalance of under 0.2 electron followed the gradient poorly.", "Where the asymmetry is near 1, Vzz's sign and axis say little."]}, "run_times": {"this_property": ["r²SCAN+rVV10 single point with electric field gradients (10 atoms, 135 k-points): 20 s on 4 vCPUs (AMD EPYC).", "r²SCAN+rVV10 single point (10 atoms, 135 k-points): 25 s on 4 vCPUs (AMD EPYC).", "Together these used 3.0 vCPU-minutes."]}}